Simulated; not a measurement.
{"formula": "Eu", "space_group": "Im-3m", "property": "relaxed structure and ground state", "method": {"name": "vdW-DF3-opt2", "program": "VASP 6.6.1", "in_general": "The crystal is relaxed with density functional theory in VASP, a plane-wave PAW code, using vdW-DF3-opt2, a nonlocal van der Waals functional, with spin. DFT starts from a learned potential's guess (PET-MAD or PET-OMat) where that lies near the starting structure, and from the starting structure too where the guess goes far. A few collinear magnetic orders are tried wherever a moment survives, and the relaxation keeps the starting symmetry unless such an order lowers it. All this is at 0 K, for perfectly ordered crystals, without zero-point energy, spin–orbit coupling or a Hubbard U. VASP gives the energies, forces and stresses, and our own optimiser moves the atoms and the cell, with the stress corrected for the finite cutoff."}, "notes": ["Eu's 4f electrons are in the valence. Functionals often place such levels poorly, and we haven't tested vdW-DF3-opt2 on them."], "caution": "Some of these results are doubtful; see the notes after them.", "values": {"volume_Å3_per_atom": 38.65, "density_g_per_cm3": 6.53, "formation_energy_eV_per_atom": 0.0, "band_gap_eV": 0.0, "magnetic_order": "antiferromagnetic", "net_spin_moment_μB_per_formula_unit": 0.0, "largest_atomic_spin_moment_μB": 7.02}, "structure": {"cell": {"a": 4.26}, "sites": [["Eu", "2a", 0, 0, 0]], "relaxed_in": "vdW-DF3-opt2", "starting_structure": "a measured one from the Crystallography Open Database", "before_relaxation": {"space_group": "Im-3m", "cell": {"a": 4.551}, "sites": [["Eu", "2a", 0, 0, 0]]}}, "measured": ["Measured at 5 K: a = 4.551 Å (Wyckoff, Crystal Structures, volume 1, 1963; COD 9008534). The relaxed volume is 18.0% smaller."], "notes_on_the_results": {"notes": ["Relaxed Eu: space group Im-3m, 1 atom in the primitive cell, 38.65 Å³ per atom, 6.53 g/cm³", "Neighbours: Eu has 14 Eu (8 at 3.69 and 6 at 4.26 Å).", "Formation energy: 0.000 eV per atom, from bcc Eu (space group Im-3m, antiferromagnetic in vdW-DF3-opt2).", "Magnetism: antiferromagnetic, with no net moment. Spins are opposed in 1/4 of the Eu–Eu pairs at 3.69 Å and in 1/3 at 4.26 Å. The spins form (110) layers 3.0 Å apart, two up and two down. The moments within atomic spheres, whose radii are about 0.4 of each atom's shortest bond and so grow with it, are Eu ±7.02 μB.", "This is the lowest state found from six collinear starts. On the structure relaxed from parallel spins, rougher runs with fewer k-points give the states these energies in meV per Eu, by the share of Eu–Eu pairs that are opposed: this order (1/4 at 3.69 Å and 1/3 at 4.26 Å), −12.9; parallel, 0; half at 3.69 Å and 2/3 at 4.26 Å, +10.8; half at 3.69 Å and all at 4.26 Å, +22; all at 3.69 Å and none at 4.26 Å, +46. With each relaxed and with the full k-points, this state lies 13.7 meV per Eu below parallel spins. The list leaves out further states, from +23 up.", "By our own fit to the orders' energies, the couplings compete. So a non-collinear order, which this search leaves out, may be lower.", "This order strains the crystal by up to 1.1% and shifts atoms by up to 0.02 Å, which is averaged out in the structure above.", "Band gap (vdW-DF3-opt2): none, so it is a metal. The density of states at the Fermi level, averaged over about 0.1 eV, is 1.20 per eV per atom."], "on_the_method": {"caveats": ["By our own fit to the orders' energies, the couplings compete. So a non-collinear order, which this search leaves out, may be lower."]}}, "run_times": {"this_calculation": ["The learned potential PET-OMat, first guess at the structure, which DFT may not use (1 atom): 11 s on 4 vCPUs (AMD EPYC).", "VASP, vdW-DF3-opt2 single point, 10 runs (spin-polarised, light settings): from 23 s (1 atom, 5×5×5 k-mesh) to 2.9 min (4 atoms, 432 k-points) on 16 vCPUs (AMD EPYC), summing to 12 min.", "The learned potential PET-OMat, finite-difference Hessian to precondition DFT's relaxation, 6 runs: from 7 s (1 atom) to 10 s (2 atoms) on 4 vCPUs (AMD EPYC), summing to 52 s.", "VASP, vdW-DF3-opt2 relaxation, 7 runs (spin-polarised): from 95 s (1 atom, 15×15×15 k-mesh, 3 steps) to 22 min (4 atoms, 1,024 k-points, 3 steps) on 16 vCPUs, summing to 56 min.", "VASP, vdW-DF3-opt2 single point with band energies (4 atoms, 1,024 k-points, bands at 146 k-points, spin-polarised): 9.8 min on 16 vCPUs (AMD EPYC).", "Together these used 21 vCPU-hours."]}}